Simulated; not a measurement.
{"formula": "La2Pd4AgSn3", "space_group": "P-4m2", "property": "plasma frequency and Fermi velocity", "method": {"name": "r²SCAN", "program": "The DFT code and BoltzTraP2 26.3.1", "known_error": "In our tests on 28 metals, its plasma frequencies missed the measured ones by 13% in the median and were mostly too high, most of all in the magnets Fe and FeSn, at 1.7 and 2.6 times the measured."}, "notes": ["BoltzTraP2 interpolated the bands from 228 irreducible k-points. The sums over the Fermi surface are at 300 K, without spin–orbit coupling. The plasma frequency is Drude's, unscreened. All electrons are taken to have one mean free path λ, which isn't calculated. Correlations that make electrons heavier are left out."], "structure": {"cell": {"a": 4.608, "c": 10.556}, "sites": [["La", "2g", 0, 0.5, 0.251], ["Pd", "1a", 0, 0, 0], ["Pd", "1b", 0.5, 0.5, 0], ["Pd", "2g", 0, 0.5, 0.6301], ["Ag", "1c", 0.5, 0.5, 0.5], ["Sn", "1d", 0, 0, 0.5], ["Sn", "2g", 0, 0.5, 0.8743]], "relaxed_in": "r²SCAN", "starting_structure": "a calculated one from the Alexandria database"}, "values": {"plasma_frequency_eV": 4.03, "rms_fermi_velocity_1e5_m_per_s": 4.76, "resistivity_times_mean_free_path_1e-16_ohm_m2": 15.8, "lowest_plasma_frequency_eV": 3.12, "highest_plasma_frequency_eV": 4.42, "resistivity_times_mean_free_path_along_best_axis_1e-16_ohm_m2": 13.4, "resistivity_times_mean_free_path_along_worst_axis_1e-16_ohm_m2": 24.6}, "ground_state": {"method": "r²SCAN", "program": "dft", "energy_above_hull_meV_per_atom": 26, "magnetic_order": "none"}, "notes_on_the_results": {"notes": ["The plasma frequency is 4.42 eV in the ab plane and 3.12 along c, with a root mean square of 4.03. On their own k-mesh, these sums have 0.61 states per eV and atom at the Fermi level.", "The resistivity times λ is 13.4 × 10⁻¹⁶ Ω m² in the ab plane and 24.6 along c, with a harmonic mean of 15.8."]}, "run_times": {"this_property": ["r²SCAN single point with band energies (10 atoms, 196 k-points, bands at 40 k-points): 28 s on 4 vCPUs (AMD EPYC).", "r²SCAN single point with band energies, 4 runs (10 atoms, 196 k-points): from 15 s (bands at 105 k-points) to 44 s (bands at 320 k-points) on 16 vCPUs (AMD EPYC), summing to 2.0 min.", "BoltzTraP2, band interpolation and Boltzmann transport, 3 runs (10 atoms, 7 bands): from 4 s (40 irreducible k-points) to 5 s (228 irreducible k-points) on 4 vCPUs (AMD EPYC), summing to 13 s.", "Together these used 35 vCPU-minutes."]}}